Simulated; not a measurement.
{"formula": "GaSb", "space_group": "F-43m", "property": "a dopant's or impurity's charge states, levels and formation energy", "of": {"defect": "interstitial Ti"}, "series": ["Guests between the atoms in GaSb (F-43m)", "Ti between the atoms in different crystals"], "results": {"r²SCAN+rVV10": {"method": {"name": "r²SCAN+rVV10 supercell at one k-point, searched from several starting structures in PBEsol, corrected for its size, and set against HSE06's band edges, with the energies of the states that are stable or nearly so from a larger supercell of 128 atoms at four k-points", "program": "VASP 6.6.1 for the supercells and the alignment of the band edges, and our DFT code for the host's permittivities, gap in HSE06 and competing phases, with our own scripts for the search, the relaxations and the size correction", "known_error": "As it's run here, against 10 measured levels of interstitials (all in Si or Ge), this method was 0.08 eV off on average, or 7% of the gap (18% at worst), where guessing mid-gap is 27% off. Any that it didn't find in the gap (2) count as at its edge. That passed our mark. The tests of the method as it's run here weren't blind: the calculation, and our rules for which values count, were refined after results on those cases had been seen, though nothing was fitted to them. Formation energies were checked only for 8 interstitial 3d metals in Si, and were 0.43 eV (16%) from measured ones on average, and mostly too low.", "formation_energies": "They are VASP's, all lowered by 0.06 eV, which is our DFT code's difference from it on single points at a charge of +1, each with its own elements. That is because VASP's PAW files here are lighter."}, "values": {"host_band_gap_in_HSE06_eV": 0.88, "stable_charges": [2, 1, 0], "further_charges_may_be_stable": true, "transition_levels": [{"charges": "+2/+1", "above_valence_band_eV": 0.11, "below_conduction_band_eV": 0.77}, {"charges": "+1/0", "above_valence_band_eV": null, "below_conduction_band_eV": null}], "formation_energy_with_fermi_level_at_valence_band_top_eV": {"+2": 1.56, "+1": 1.67, "0": null}, "formation_energy_with_fermi_level_in_mid_gap_eV": 2.11, "growth_for_these_energies": {"favours_the_defect": "most", "chemical_potentials_from_elements_at_0_K_eV": {"Ti": -1.04}, "in_equilibrium_with": ["solid TiSb₂ from the Materials Project", "solid TiGa₂ from the Materials Project"]}, "unpaired_electrons": {"+2": 2, "+1": 3}}, "bader_charges": {"method": "Bader's partition of r²SCAN+rVV10's density in our DFT code, on VASP's structures and spins, in units of e. They are usually much smaller than formal charges.", "by_the_cell's_charge": {"+2": {"guest": 1.19, "nearest_neighbours": [{"element": "Ga", "count": 4, "mean_charge": 0.23, "in_the_perfect_crystal": 0.37}, {"element": "Sb", "count": 6, "mean_charge": -0.43, "in_the_perfect_crystal": -0.37}]}, "+1": {"guest": 1.05, "nearest_neighbours": [{"element": "Ga", "count": 4, "mean_charge": 0.24, "in_the_perfect_crystal": 0.37}, {"element": "Sb", "count": 6, "mean_charge": -0.45, "in_the_perfect_crystal": -0.37}]}}}, "second_code": {"method": "Our DFT code repeated the stable states in r²SCAN+rVV10 as single points on VASP's structures and spins, with its own PAW files and its own energies of the elements. It then searched each for a lower electronic state, with the spin free and the atoms held. The structures, the band edges, any change in a larger supercell and any hydrogen-like estimate are taken from the first calculation, so those aren't checked.", "levels_above_valence_band": {"(+2/+1)": {"VASP_eV": 0.11, "dft_eV": 0.12, "difference_as_percent_of_the_gap": 1.0}}, "formation_energy_from_the_elements_in_mid_gap": {"VASP_eV": 1.13, "dft_eV": 1.07, "difference_as_percent": -5.4}, "search_by_charge": {"+2": "It found no state more than 0.05 eV lower.", "+1": "It found no state more than 0.05 eV lower."}}}, "HSE06": {"method": {"name": "HSE06 supercell at one k-point, with the atoms relaxed from where r²SCAN+rVV10 left them after a search in PBEsol, and corrected for its size, with r²SCAN+rVV10's changes of energy in a larger supercell of 128 atoms at four k-points", "program": "Our DFT code, after the semilocal runs in VASP 6.6.1, with our own scripts for the search, the relaxations and the size correction", "known_error": "As it's run here, against 9 measured levels of interstitials (all in Si or Ge), this method was 0.13 eV off on average, or 12% of the gap (28% at worst), where guessing mid-gap is 26% off. Any that it didn't find in the gap (2) count as at its edge. That missed our pass mark, since it lacked over a fifth of the levels. It gave no value for 1 more. The tests of the method as it's run here weren't blind: the calculation, and our rules for which values count, were refined after results on those cases had been seen, though nothing was fitted to them."}, "values": {"host_band_gap_eV": 0.88, "stable_charges": [2, 1, 0], "further_charges_may_be_stable": true, "transition_levels": [{"charges": "+2/+1", "above_valence_band_eV": 0.16, "below_conduction_band_eV": 0.72}, {"charges": "+1/0", "above_valence_band_eV": null, "below_conduction_band_eV": null}], "capture_of_a_carrier": {"check_of_the_relaxation_energy": {"method": "r²SCAN+rVV10 in VASP, on its own structures, corrected for each cell's size", "in_the_first_supercell_at_one_k_point_eV": 0.06, "in_128_atoms_with_four_k_points_eV": 0.05}, "charge_before": 2, "captures": "electron", "zero_phonon_line_eV": 0.72, "relaxation_energy_eV": 0.06, "mean_phonon_energy_meV": null, "huang_rhys_factor": null, "classical_barrier_to_nonradiative_capture_eV": null, "emission_peak_if_radiative_eV": 0.66, "emission_width_at_300_K_eV": 0.14}}}, "DD-RSH-CAM": {"method": {"name": "DD-RSH-CAM supercell at one k-point, with the atoms relaxed from where r²SCAN+rVV10 left them after a search in PBEsol, and corrected for its size, with r²SCAN+rVV10's changes of energy in a larger supercell of 128 atoms at four k-points", "program": "Our DFT code, after the semilocal runs in VASP 6.6.1, with our own scripts for the search, the relaxations and the size correction", "known_error": "As it's run here, against 9 measured levels of interstitials (all in Si or Ge), this method was 0.23 eV off on average, or 20% of the gap (54% at worst), and mostly too high, where guessing mid-gap is 26% off. Any that it didn't find in the gap (2) count as at its edge. That missed our pass mark, since it lacked over a fifth of the levels. It gave no value for 1 more. The tests of the method as it's run here weren't blind: the calculation, and our rules for which values count, were refined after results on those cases had been seen, though nothing was fitted to them."}, "values": {"host_band_gap_eV": 1.01, "stable_charges": [2, 1, 0], "further_charges_may_be_stable": true, "transition_levels": [{"charges": "+2/+1", "above_valence_band_eV": 0.28, "below_conduction_band_eV": 0.74}, {"charges": "+1/0", "above_valence_band_eV": null, "below_conduction_band_eV": null}], "capture_of_a_carrier": {"check_of_the_relaxation_energy": {"method": "r²SCAN+rVV10 in VASP, on its own structures, corrected for each cell's size", "in_the_first_supercell_at_one_k_point_eV": 0.06, "in_128_atoms_with_four_k_points_eV": 0.05}, "charge_before": 2, "captures": "electron", "zero_phonon_line_eV": 0.74, "relaxation_energy_eV": 0.07, "mean_phonon_energy_meV": null, "huang_rhys_factor": null, "classical_barrier_to_nonradiative_capture_eV": null, "emission_peak_if_radiative_eV": 0.67, "emission_width_at_300_K_eV": 0.14}}}}, "formation_energy_from_the_elements_in_mid_gap": {"about": "The guest comes from its element at 0 K, and any atom that it replaces returns to its own, so no compound limits their chemical potentials. The Fermi level is in the middle of HSE06's gap, and each method has its own lowest charge there. The elements have r²SCAN's structures and magnetic orders in each method, but for weak moments and moves worth under 0.05 eV, and any change that r²SCAN found in a larger supercell is added in each. Unless it's noted otherwise, the r²SCAN and rev-vdW-DF2 values are VASP's, shifted by our DFT code's difference from it on single points in r²SCAN. The HSE06 value comes from the same code and supercells as its levels, with no dispersion forces. The rev-vdW-DF2 value comes from single points in VASP on r²SCAN's structures and spins, at each charge within 0.5 eV of the lowest in r²SCAN. HSE06's and rev-vdW-DF2's formation energies haven't been checked against measurements.", "r²SCAN+rVV10": {"program": "VASP, shifted towards our DFT code", "charge": 1, "energy_eV": 1.07}, "HSE06": {"no_value": "It isn't settled in this method."}, "rev-vdW-DF2": {"program": "VASP, shifted towards our DFT code", "charge": 1, "energy_eV": 1.45}, "agreement": {"on_the_sign": "they agree", "spread_eV": 0.38, "spread_as_percent_of_the_mean_size": 30}}, "explaining_quantities": {"about": "These are for the first supercell, and the charges that came out stable, except those whose energy is only an estimate. Each functional relaxes from the last one's structure, and stops once it's predicted to gain under 8 meV more (16 in r²SCAN, after its first step), so distances may be a few hundredths of an Å off its own minimum, or still the last one's. One k-point can split bonds that should be equal, by as much as 6% for a soft centre in a narrow gap, and so a splitting of that size doesn't show a real distortion. A guest's move off its site may be false too. Orbitals are Kohn–Sham ones at the supercell's one k-point, which misses the band edges, and count from that functional's own valence-band top with no correction for the cell's charge, so they aren't transition levels. The nearest atoms needn't all be bonded.", "host_band_edges_on_r²SCAN+rVV10's_structure_with_the_mean_potentials_aligned": {"r²SCAN+rVV10": {"valence_band_top_eV": 0.0, "conduction_band_bottom_eV": 0.5}, "HSE06": {"valence_band_top_eV": -0.2, "conduction_band_bottom_eV": 0.67}}, "host_static_permittivity_in_r²SCAN_principal_values": [16.3, 16.3, 16.3], "r²SCAN+rVV10": {"moments_and_shares": "within VASP's atomic spheres", "by_charge": {"+2": {"nearest_atoms_Å": {"Ga": [2.73, 2.74, 2.77, 2.77], "Sb": [2.98, 3.09, 3.09, 3.09, 3.1, 3.17]}, "largest_move_of_a_host_atom_Å": 0.16, "the_cell's_moment_μB": 2, "moment_on_the_guest_μB": 1.46, "highest_filled_orbital": {"eV": -0.24, "percent_on_the_guest": 53}, "lowest_empty_orbital": {"eV": 0.31, "percent_on_the_guest": 66}}, "+1": {"no_atom_moved_in_this_functional": true, "nearest_atoms_Å": {"Ga": [2.7, 2.71, 2.75, 2.75], "Sb": [3.06, 3.07, 3.07, 3.07, 3.07, 3.11]}, "largest_move_of_a_host_atom_Å": 0.1, "the_cell's_moment_μB": 3, "moment_on_the_guest_μB": 1.76, "highest_filled_orbital": {"eV": 0.18, "percent_on_the_guest": 62}, "lowest_empty_orbital": {"eV": 1.07, "percent_on_the_guest": 9}}}}, "HSE06": {"moments_and_shares": "Hirshfeld's and Voronoi's, in our DFT code", "by_charge": {"+2": {"nearest_atoms_Å": {"Ga": [2.76, 2.77, 2.78, 2.79], "Sb": [2.98, 3.07, 3.07, 3.08, 3.08, 3.14]}, "largest_move_of_a_host_atom_Å": 0.17, "the_cell's_moment_μB": 2, "moment_on_the_guest_μB": 1.57, "highest_filled_orbital": {"eV": -0.3, "percent_on_the_guest": 1}, "lowest_empty_orbital": {"eV": 0.95, "percent_on_the_guest": 45}}, "+1": {"nearest_atoms_Å": {"Ga": [2.72, 2.73, 2.76, 2.76], "Sb": [3.07, 3.08, 3.08, 3.08, 3.08, 3.1]}, "largest_move_of_a_host_atom_Å": 0.1, "the_cell's_moment_μB": 3, "moment_on_the_guest_μB": 1.96, "highest_filled_orbital": {"eV": 0.06, "percent_on_the_guest": 43}, "lowest_empty_orbital": {"eV": 1.5, "percent_on_the_guest": 4}}}}, "DD-RSH-CAM": {"moments_and_shares": "Hirshfeld's and Voronoi's, in our DFT code", "by_charge": {"+2": {"nearest_atoms_Å": {"Ga": [2.78, 2.78, 2.8, 2.8], "Sb": [2.99, 3.07, 3.07, 3.07, 3.07, 3.13]}, "largest_move_of_a_host_atom_Å": 0.18, "the_cell's_moment_μB": 2, "moment_on_the_guest_μB": 1.61, "highest_filled_orbital": {"eV": -0.27, "percent_on_the_guest": 1}, "lowest_empty_orbital": {"eV": 1.11, "percent_on_the_guest": 36}}, "+1": {"nearest_atoms_Å": {"Ga": [2.72, 2.73, 2.76, 2.77], "Sb": [3.07, 3.07, 3.07, 3.07, 3.08, 3.1]}, "largest_move_of_a_host_atom_Å": 0.11, "the_cell's_moment_μB": 3, "moment_on_the_guest_μB": 1.99, "highest_filled_orbital": {"eV": -0.02, "percent_on_the_guest": 41}, "lowest_empty_orbital": {"eV": 1.5, "percent_on_the_guest": 4}}}}}, "structure": {"host": {"relaxed_in": "r²SCAN+rVV10", "relaxed_by": "our DFT code", "cell": {"a": 6.105}, "sites": [["Ga", "4a", 0, 0, 0], ["Sb", "4c", 0.25, 0.25, 0.25]], "starting_structure": "a calculated one from the Materials Project"}, "defect_in_r²SCAN+rVV10": {"supercell_vectors_Å": [[9.157, 0.0, -9.157], [0.0, 9.157, -9.157], [9.157, 9.157, 0.0]], "the_16_nearest_atoms_from_the_guest_by_charge_Å": {"+2": [["Ga", -1.54, 1.64, -1.55], ["Ga", 1.56, 1.63, 1.56], ["Ga", -1.63, -1.52, 1.64], ["Ga", 1.64, -1.52, -1.63], ["Sb", 0.0, -2.98, 0.0], ["Sb", 0.03, 0.04, -3.09], ["Sb", -3.09, 0.04, 0.02], ["Sb", 3.09, 0.04, -0.01], ["Sb", -0.01, 0.04, 3.1], ["Sb", 0.01, 3.17, 0.01], ["Ga", -1.54, -4.52, -1.54], ["Ga", 1.55, -4.52, 1.55], ["Ga", -4.58, -1.5, -1.55], ["Ga", -1.54, -1.5, -4.58], ["Ga", 4.59, -1.5, 1.56], ["Ga", 1.56, -1.5, 4.59]], "+1": [["Ga", 1.56, 1.56, 1.57], ["Ga", -1.57, 1.56, -1.57], ["Ga", 1.58, -1.61, -1.58], ["Ga", -1.58, -1.61, 1.58], ["Sb", 3.06, -0.02, -0.01], ["Sb", -3.07, -0.01, 0.01], ["Sb", 0.0, 3.07, 0.0], ["Sb", -0.02, -0.02, 3.07], ["Sb", 0.01, -0.02, -3.07], ["Sb", 0.0, -3.11, 0.0], ["Ga", 4.57, 1.52, -1.55], ["Ga", 1.54, 4.57, -1.54], ["Ga", 4.57, -1.56, 1.53], ["Ga", -1.55, 4.57, 1.54], ["Ga", -4.58, 1.52, 1.55], ["Ga", -1.56, 1.52, 4.58]]}}}, "notes": {"on all the methods": ["Charges from +4 to −4 were calculated, in a supercell of 54 atoms whose images lie 12.9 Å apart. There, at one mean-value k-point, away from Γ, VASP relaxed 75 defect structures with PBEsol, and then, with r²SCAN+rVV10, the best at each charge that the defect held. A relaxation stops, often at its first step in the second functional, once it is predicted to gain under 4 meV more in the first or 8 meV in the second (16 after its first step), and that gain is counted. One that runs out of steps may have up to 50 meV left. The size correction (after Kumagai and Oba) uses a static permittivity of 16.3. Across a direct gap of only 0.53 eV that permittivity may be too large, and so the correction too small. Of the structures in PBEsol, 36 began from random places, at charges of +2, +1 and 0, and two of these came to no usable end. Where PBEsol left other forms near the best there, the lowest few were relaxed in r²SCAN+rVV10 too. Last, three in PBEsol began from the best structure of a nearby charge. That stage found no clearly lower state that is counted.", "Only its likeliest places and some random ones were calculated, so a lower one may have been missed.", "A guest that takes a host atom's site, and leaves that atom between the others, can count as this defect too, but the search often misses such forms. The values aren't compared with those of the two as separate defects, which may cost less.", "Only the nearest neighbours are listed, so longer bonds may be left out.", "Every value leaves out spin–orbit coupling, which in r²SCAN+rVV10 narrows the host's gap by 0.22 eV (42%).", "The host was relaxed with its symmetry kept. On a coarser k-mesh that both codes took, VASP's gap with the supercell's PAW files differs from our DFT code's in HSE06 by +0.007 eV (+0.8%), and in DD-RSH-CAM by +0.060 eV (+5.9%). The conduction-band bottom is set by our DFT code's gap, so depths below it from VASP's cells would change by as much against VASP's own.", "DD-RSH-CAM's share of exact exchange comes from the electronic permittivity in r²SCAN, and wasn't made self-consistent. Fitted to the screening in the random-phase approximation on r²SCAN's bands, its inverse range is 1.16 Å⁻¹.", "The search can still miss a lower structure. In 91 settled defects of a random sample, twelve further random starting structures at each charge that they held lowered the least energy at some Fermi level by over 0.1 eV in 11, in r²SCAN's first supercell. The median of those falls was 0.4 eV (17% of the gap), and the largest 1.9 eV. Counting unstable charges too, 27 of 424 states fell by over 0.1 eV. This record's values include no such further random structures.", "To scale any error here, 0.1 eV is 11% of this crystal's gap in HSE06. The tests and other runs of ours that the methods' notes cite mostly used earlier builds of the programs."], "on r²SCAN+rVV10": ["Aligned by the mean electrostatic potential, HSE06's valence-band top lies 0.20 eV below r²SCAN+rVV10's, and its conduction-band bottom 0.18 eV above r²SCAN+rVV10's, whose gap is 0.50 eV with the supercell's settings. Unless it is said below, a deep level stays put while those edges move, so its depth changes by that edge's shift.", "With r²SCAN+rVV10, VASP also relaxed the states that are stable or nearly so in a larger supercell, of 128 atoms whose images lie 17.3 Å apart, and corrected them likewise. That changed their energies by +0.04 eV at +2 and 0.00 eV at +1. In that cell they and the perfect crystal were last relaxed with four k-points in place of one, which by itself changed their energies by up to 0.05 eV. One more state was run in that cell, but at a charge of 0 in a form that isn't r²SCAN+rVV10's stable one, a carrier that was held in the first cell didn't stay localised there by our test, which can be too strict, so its energy is less sure. The results include those changes, while the structures are the first cell's. Any other charge takes the change of the nearest one that was repeated. Counting from the valence-band top, the first cell alone gave (+2/+1) at 0.15 eV; (+1/0) not settled.", "The level (+1/0) isn't given: a further electron may well be held like the one before it, but this method can't show how deeply. It isn't known whether the defect can turn negative.", "At a charge of +2, with two unpaired electrons and 88% of the atoms' spin on one Ti, it has 4 Ga at 2.73 to 2.77 Å and 6 Sb at 2.98 to 3.17 Å. At a charge of +1, with three unpaired electrons and 84% of the atoms' spin on one Ti, it has 4 Ga at 2.70 to 2.75 Å and 6 Sb at 3.06 to 3.11 Å.", "From its element at 0 K, whatever else that would form, it costs 1.04 eV less.", "Where Ti has a partly filled d or f shell, its levels are less sure, since r²SCAN misplaces such a shell. That near the valence-band top, and at so high a charge, (+2/+1) may not lie in the gap at all, given the error of the correction for the cell's size.", "These further numbers aren't settled. By r²SCAN+rVV10's own states, at +4, +3, +2, +1, 0, −1, −2, −3 and −4, (+1/0) lies 0.26 eV inside the conduction band.", "These numbers aren't settled, and are only for information. With the Fermi level at the valence-band top, the formation energy came out at 2.54 eV or less at a charge of 0. A bound isn't a run's energy, but that of the next charge with a weakly bound carrier added.", "With the Fermi level at the valence-band top, the formation energy is 2.90 eV at a charge of +4, 4.59 eV at −1, 5.87 eV at −2, 7.52 eV at −3 and 9.12 eV at −4. By these runs those charges are never stable, and in a larger cell the defect may not keep them.", "At a charge of +3, where it isn't stable, the last carriers may be the band's own, which only so small a cell holds near the defect. The level (+2/+1) lies inside r²SCAN's own valence band, and would leave the gap if it moved with that edge to HSE06's.", "The chemical potentials rest on energies at 0 K in r²SCAN+rVV10, by our DFT code, of the elements, the host and any competing phases, each relaxed within its symmetry and searched for lower magnetic states in small cells. Those phases were picked from lists of known and predicted crystals by earlier calculations and learned potentials' estimates, so one may have been missed. Unmeasured cells that seem to be only the host with a little of the guest weren't counted."], "on HSE06": ["Our DFT code then relaxed the perfect cell and ten of the defect's structures in HSE06, on the same lattice but without dispersion forces. The perfect cell's atoms hardly moved. The valence-band top is the perfect cell's highest level, moved by HSE06's step from its k-point to the true top, and the gap of 0.9 eV is HSE06's by our DFT code.", "At each structure's end our DFT code searched for a lower electronic state, with the net spin free. The atoms were held in that search, so it can miss a state that is lower only once they have moved. At a charge of +4 it found a state 0.46 eV lower, with a net moment of 2.0 μB, which isn't counted, since a carrier is in a band or a wide orbital there, which gains too much by exchange with itself in so small a cell.", "With r²SCAN+rVV10, VASP also relaxed the states that are stable or nearly so in a larger supercell, of 128 atoms whose images lie 17.3 Å apart, and corrected them likewise. That changed their energies by +0.04 eV at +2 and 0.00 eV at +1. In that cell they and the perfect crystal were last relaxed with four k-points in place of one, which by itself changed their energies by up to 0.05 eV. One more state was run in that cell, but at a charge of 0 in a form that isn't r²SCAN+rVV10's stable one, a carrier that was held in the first cell didn't stay localised there by our test, which can be too strict, so its energy is less sure. HSE06 wasn't run in that cell, and its energies at those charges are given the same changes. Any other charge takes the change of the nearest one that was repeated.", "As the Fermi level rises through the gap, the defect's charge goes from +2 to +1, then 0. (+2/+1) lies 0.16 eV above the valence-band top and 0.72 eV below the conduction-band bottom. (+1/0) isn't settled: at a charge of 0, a further electron may well be held like the one before it, but this method can't show by how much. It isn't known whether the defect can turn negative.", "Counting from the valence-band top, the study from r²SCAN+rVV10's energies, in the same gap, has (+2/+1) at 0.11 eV; (+1/0) not settled.", "At a charge of +2, with two unpaired electrons and 77% of the atoms' spin on one Ti, it has 4 Ga at 2.76 to 2.79 Å and 6 Sb at 2.98 to 3.14 Å. At a charge of +1, with three unpaired electrons and 65% of the atoms' spin on one Ti, it has 4 Ga at 2.72 to 2.76 Å and 6 Sb at 3.07 to 3.10 Å.", "The defect's own relaxation in HSE06 gained 0.01 eV at +4, 0.02 eV at +3, 0.01 eV at +2, 0.01 eV at +1, 0.01 eV at 0, 0.05 eV at −1, 0.04 eV at −2, 0.25 eV at −3 and 0.05 eV at −4.", "At a charge of +2 the defect can capture an electron from the conduction-band bottom, which frees 0.72 eV. The atoms then move, by 1.7 amu^½ Å in mass-weighted distance, and give 0.06 eV to phonons, so the emission peaks at 0.66 eV. They relax too little within the cell for the phonons' energy to be told from noise, but by a classical estimate the band is 0.14 eV wide at half its height at 300 K. As it came, that energy is 20 meV, for a Huang–Rhys factor of 3.2, which is only for information. The two states' parabolas cross 1.7 eV up, which is the classical barrier to capture without light. Any error in HSE06's gap passes into these energies. This isn't the light of a transition within Ti's own d or f shells, which wasn't calculated. With so little relaxation the barrier can't be told from noise either. This hybrid's light, as it's calculated here, wasn't checked against measurement.", "Where Ti has a partly filled d or f shell, its levels are less sure, since its starting structures and spins come from semilocal functionals, and a hybrid too can misplace such a shell. That near the valence-band top, and at so high a charge, (+2/+1) may not lie in the gap at all, given the error of the correction for the cell's size.", "These further numbers aren't settled. By HSE06's own states, at +4, +3, +2, +1, 0, −1, −2, −3 and −4, (+1/0) lies 0.40 eV inside the conduction band."], "on DD-RSH-CAM": ["Our DFT code then relaxed the perfect cell and ten of the defect's structures in DD-RSH-CAM, on the same lattice but without dispersion forces. The perfect cell's atoms hardly moved. The valence-band top is the perfect cell's highest level, moved by DD-RSH-CAM's step from its k-point to the true top, and the gap of 1.0 eV is DD-RSH-CAM's by our DFT code. DD-RSH-CAM's share of exact exchange falls from 100% at short range to 7% at long range, which is the inverse of the crystal's electronic permittivity, and is half way between at 0.4 Å.", "At each structure's end our DFT code searched for a lower electronic state, with the net spin free. The atoms were held in that search, so it can miss a state that is lower only once they have moved. At a charge of +4 it found a state 0.80 eV lower, with a net moment of 2.0 μB, which isn't counted, since a carrier is in a band or a wide orbital there, which gains too much by exchange with itself in so small a cell.", "With r²SCAN+rVV10, VASP also relaxed the states that are stable or nearly so in a larger supercell, of 128 atoms whose images lie 17.3 Å apart, and corrected them likewise. That changed their energies by +0.04 eV at +2 and 0.00 eV at +1. In that cell they and the perfect crystal were last relaxed with four k-points in place of one, which by itself changed their energies by up to 0.05 eV. One more state was run in that cell, but at a charge of 0 in a form that isn't r²SCAN+rVV10's stable one, a carrier that was held in the first cell didn't stay localised there by our test, which can be too strict, so its energy is less sure. DD-RSH-CAM wasn't run in that cell, and its energies at those charges are given the same changes. Any other charge takes the change of the nearest one that was repeated.", "As the Fermi level rises through the gap, the defect's charge goes from +2 to +1, then 0. (+2/+1) lies 0.28 eV above the valence-band top and 0.74 eV below the conduction-band bottom. (+1/0) isn't settled: at a charge of 0, a further electron may well be held like the one before it, but this method can't show by how much. It isn't known whether the defect can turn negative.", "Counting from the valence-band top, the study from r²SCAN+rVV10's energies, in HSE06's gap of 0.9 eV, has (+2/+1) at 0.11 eV; (+1/0) not settled. That puts (+2/+1) 0.77 eV below HSE06's conduction-band bottom.", "At a charge of +2, with two unpaired electrons and 80% of the atoms' spin on one Ti, it has 4 Ga at 2.78 to 2.80 Å and 6 Sb at 2.99 to 3.13 Å. At a charge of +1, with three unpaired electrons and 66% of the atoms' spin on one Ti, it has 4 Ga at 2.72 to 2.77 Å and 6 Sb at 3.07 to 3.10 Å.", "In DD-RSH-CAM some of the charge is in a band at a charge of +3, so that state is left out.", "The defect's own relaxation in DD-RSH-CAM gained 0.03 eV at +4, 0.03 eV at +2, 0.01 eV at +1, 0.02 eV at 0, 0.06 eV at −1, 0.02 eV at −2, 0.29 eV at −3 and 0.07 eV at −4.", "At a charge of +2 the defect can capture an electron from the conduction-band bottom, which frees 0.74 eV. The atoms then move, by 1.7 amu^½ Å in mass-weighted distance, and give 0.07 eV to phonons, so the emission peaks at 0.67 eV. They relax too little within the cell for the phonons' energy to be told from noise, but by a classical estimate the band is 0.14 eV wide at half its height at 300 K. As it came, that energy is 20 meV, for a Huang–Rhys factor of 3.3, which is only for information. The two states' parabolas cross 1.7 eV up, which is the classical barrier to capture without light. Any error in DD-RSH-CAM's gap passes into these energies. This isn't the light of a transition within Ti's own d or f shells, which wasn't calculated. With so little relaxation the barrier can't be told from noise either. This hybrid's light, as it's calculated here, wasn't checked against measurement.", "Where Ti has a partly filled d or f shell, its levels are less sure, since its starting structures and spins come from semilocal functionals, and a hybrid too can misplace such a shell. That near the valence-band top, and at so high a charge, (+2/+1) may not lie in the gap at all, given the error of the correction for the cell's size.", "These further numbers aren't settled. By DD-RSH-CAM's own states, at +4, +3, +2, +1, 0, −1, −2, −3 and −4, (+1/0) lies 0.26 eV inside the conduction band."]}, "run_times": ["HSE06 single point, with a search for lower states, in our DFT code, 2 runs (54 to 55 atoms): 240 to 404 s each on 8 vCPUs (AMD EPYC).", "HSE06 relaxation, with a search for lower states, in our DFT code, 12 runs (54 to 55 atoms): 292 to 3,488 s each on 8 vCPUs (AMD EPYC, Intel Xeon).", "HSE06 band edges of the host in our DFT code (2 atoms): 5 s on 16 vCPUs (Intel Xeon).", "DD-RSH-CAM single point, with a search for lower states, in our DFT code, 2 runs (54 to 55 atoms): 286 to 440 s each on 8 vCPUs (AMD EPYC).", "DD-RSH-CAM relaxation, with a search for lower states, in our DFT code, 12 runs (54 to 55 atoms): 161 to 3,774 s each on 8 vCPUs (AMD EPYC, Intel Xeon).", "DD-RSH-CAM band edges of the host in our DFT code (2 atoms): 6 s on 16 vCPUs (Intel Xeon).", "HSE06 single point of a reference in our DFT code (2 atoms): 21 s on 8 vCPUs (AMD EPYC).", "r²SCAN+rVV10 single point, with a search for lower states, in our DFT code, 3 runs (54 to 55 atoms): 44 to 140 s each on 8 vCPUs (AMD EPYC).", "r²SCAN+rVV10 single point of a reference in our DFT code (2 atoms): 5 s on 8 vCPUs (AMD EPYC)."]}